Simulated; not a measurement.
{"formula": "CuSe", "space_group": "Cmcm", "property": "Bader charges", "method": {"name": "r²SCAN, with Bader's analysis of the density", "program": "our DFT code", "known_error": "In our tests on over 100 crystals, our DFT code's and VASP's mean charges of an element differed by 0.01 e in the median, and by about 0.3 e at most, in perchlorates, where our DFT code's match a calculation with all the electrons."}, "notes": ["Sites are numbered by element in the order of the structure's list, and are given only where an element's atoms differ by 0.05 e or more.", "A Bader charge is not an oxidation state: in a salt it's usually smaller, and in an alloy it also counts how the atoms share the space.", "Our own script averages the atoms' charges, and gives any maximum of the density on a bond between two like atoms of a non-metal or metalloid to those atoms.", "Electrons between the atoms, as in an electride, count as an atom's unless the density has a maximum there.", "The remaining notes are on the crystal's structure and ground state.", "A real form can lie above another if it is made at high pressure or temperature. DFT can also misrank two forms, as r²SCAN puts rutile above anatase, and hcp Co above bcc."], "structure": {"cell": {"a": 3.933, "b": 6.993, "c": 17.148}, "sites": [["Cu", "4c", 0, 0.081, 0.25], ["Cu", "8f", 0, 0.1522, 0.6112], ["Se", "4c", 0, 0.7538, 0.25], ["Se", "8f", 0, 0.4857, 0.5699]], "relaxed_in": "r²SCAN", "starting_structure": "a calculated one from the Materials Project"}, "values": {"mean_charges_e": {"Cu": 0.43, "Se": -0.43}, "charges_of_unlike_sites_e": {"Se1": -0.64, "Se2": -0.33}, "mean_basin_volumes_Å3": {"Cu": 14.6, "Se": 24.7}}, "ground_state": {"method": "r²SCAN", "program": "our DFT code", "energy_above_hull_meV_per_atom": 19, "magnetic_order": "none"}, "notes_on_the_results": {"notes": ["The remaining notes are on the crystal's structure and ground state.", "The crystal lies 19 meV per atom above another structure of this formula, one from our own calculations in space group P-3m1."]}, "run_times": {"this_property": ["Our DFT code, r²SCAN single point with Bader charges (12 atoms, 441 k-points): 13 s on 16 vCPUs (AMD EPYC)."]}}